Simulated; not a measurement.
{"molecule": "SiEtF3", "what": "The cross section and rate for the ionisation of ethyltrifluorosilane by electrons, with its polarisability, in the gas", "formula": "C2H5F3Si", "ligands": {"Et": "ethyl"}, "about": "Each species is calculated as one molecule in vacuum, in its lowest form found. Molecules are chosen to fill series, and some have never been made.", "series": ["The ions of SiF3X, in the gas", "The ions of SiEtX3, in the gas", "The ions of SiEt₄₋ₙFₙ, in the gas", "The ions of SiEtFₙ, in the gas"], "method": {"structure": "The lowest form found of the neutral, a singlet, from starts that the learned potential OrbMol-v2 proposed. It was relaxed in ωB97X-D3(BJ), in PySCF.", "cross_section": "The binary-encounter-Bethe (BEB) model of Kim and Rudd (Phys. Rev. A 50, 3954), a formula with no fitted constant, on the binding and kinetic energies of Hartree–Fock orbitals from PySCF 2.15.1. Those are in def2-TZVP. The level with the largest share (98%) of the orbital that ωB97X-D3(BJ)'s ion lacks is moved to ωB97M-V's vertical ionisation energy, as is any that lies above that, and the others keep Hartree–Fock's energies, which are often too deep. The rates depend strongly on those levels, so they're rougher than the peak. It's the total over all the ions that a collision gives, but leaves out excitation followed by autoionisation. Orbitals of like energies are listed together. Atoms beyond Ne have that basis uncontracted, and SBKJC core potentials, after Huo and Kim (Chem. Phys. Lett. 319, 576). Ionisation from those cores is left out.", "on_G₀W₀'s_levels": "The same sum, on ωB97X-D3(BJ)'s orbitals in that basis, with their binding energies from PySCF's G₀W₀ (density-fitted, by analytic continuation), and with no level moved. Each estimates a band of the photoelectron spectrum, without spin–orbit coupling, though beyond about 20 eV a real band often breaks up into satellites. Levels that DFT puts deeper than 40 eV only keep DFT's energies, and are marked so. A level's make-up is Löwdin's, in the free atoms' orbitals.", "dipole_and_polarisability": "ωB97M-V without its VV10 term, in PySCF, with all electrons in x2c-TZVPPall and diffuse functions. The polarisability is the electronic part alone, from the dipole in small static fields."}, "checks_against_measurements": ["On 13 measured peak cross sections of main-group molecules (etchants, CO2 and halides of Si, Ga, Ge and Sn), BEB on Hartree–Fock's levels is off by a mean of 1.54 Å² (20.6%), and it misses the limits that were set beforehand (20% in values, 50% in their differences, and 85% of those with the right sign). Its mean signed error is -9.8%, and its largest is 3.71 Å². Its differences between related molecules are 38% off, and 10 of the 11 that are clearly not zero have the right sign. On those 13, BEB on G₀W₀'s levels is off by 22.7%, and misses the limits too. On 7 more (alcohols, oxides of nitrogen and C2H2), which are too few to judge, the two are off by 12.5% and 20.6%, or 16.1% and 19.5% with a rough value for SiMe4.", "The rates, and the cross sections away from the peak, aren't checked.", "On 240 measured photoelectron bands up to 20 eV, of 50 small closed-shell molecules with no metal (matched in order), G₀W₀ is off by a mean of 0.24 eV (1.6%) and at most 1.0 eV, which passes the limit of 3% that was set beforehand. On 58 measured first bands of closed shells, many with heavy atoms, G₀W₀ is off by a mean of 0.15 eV (1.3%) and at most 0.5 eV, which passes the limit of 3% that was set beforehand. Radicals' aren't checked.", "On 16 measured polarisabilities (of hydrides, halides, three metallocenes and OsO4), ωB97M-V is off by a mean of 0.31 Å³ (3.6%), which passes the limit of 6% that was set beforehand, as do its trends. It had no case like this one, so this counts as unchecked."], "vertical_ionisation_energy_eV": {"ωB97M-V": 12.0, "PBE0-D3(BJ)": 11.8, "r²SCAN-D4": 11.54, "B2GP-PLYP-D3(BJ)": 12.05, "CCSD(T)": 12.2}, "Hartree–Fock_orbitals_[binding_eV,kinetic_eV,electrons]": [[13.0, 35.2, 2, "moved to the ionisation energy"], [14.1, 28.4, 2], [14.7, 33.3, 2], [16.4, 33.1, 2], [17.0, 33.1, 2], [17.6, 88.2, 2], [18.1, 81.5, 4], [18.8, 80.7, 4], [19.4, 70.1, 2], [20.2, 76.8, 4], [22.0, 66.4, 2], [23.9, 35.8, 2], [28.5, 34.1, 2], [43.8, 102.5, 6], [305.8, 435.9, 4], [715.8, 1013.4, 6]], "BEB_cross_section_Å²": {"15 eV": 0.315, "20 eV": 1.63, "30 eV": 4.88, "50 eV": 8.24, "70 eV": 9.44, "100 eV": 9.78, "200 eV": 8.49, "500 eV": 5.36, "1000 eV": 3.35}, "its_peak": {"eV": 96, "Å²": 9.79}, "BEB_rate_coefficient_for_Maxwellian_electrons_m³_per_s": {"kT = 2 eV": {"value": 5e-17, "with_the_methods'_highest_and_lowest_ionisation_energies": [4.7e-17, 6e-17]}, "kT = 3 eV": {"value": 6.5e-16, "with_the_methods'_highest_and_lowest_ionisation_energies": [6.2e-16, 7.2e-16]}, "kT = 5 eV": {"value": 6.3e-15, "with_the_methods'_highest_and_lowest_ionisation_energies": [6.2e-15, 6.7e-15]}, "kT = 10 eV": {"value": 4.6e-14, "with_the_methods'_highest_and_lowest_ionisation_energies": [4.6e-14, 4.7e-14]}}, "on_G₀W₀'s_levels": {"G₀W₀_levels_[binding_eV,kinetic_eV,electrons,make-up]": [[12.3, 39.2, 2, "55% C 2p"], [13.5, 29.7, 2, "52% C 2p, 45% H 1s"], [13.9, 36.5, 2, "73% C 2p"], [15.4, 58.3, 2, "51% F 2p, 32% C 2p"], [15.5, 90.2, 2, "100% F 2p"], [15.7, 77.8, 2, "83% F 2p"], [16.0, 67.1, 2, "67% F 2p, 22% C 2p"], [16.5, 71.1, 2, "77% F 2p"], [16.6, 47.4, 2, "41% F 2p, 39% C 2p"], [16.7, 81.3, 2, "97% F 2p"], [17.4, 61.1, 2, "67% F 2p"], [18.2, 75.5, 4, "86% F 2p"], [19.9, 66.0, 2, "69% F 2p"], [21.5, 35.6, 2, "36% C 2s, 31% H 1s"], [25.1, 34.9, 2, "59% C 2s, 26% H 1s"], [37.6, 105.7, 4, "88% F 2s"], [38.4, 96.9, 2, "82% F 2s"], [279.9, 435.5, 4, "99% C 1s", "DFT's"], [674.0, 1012.8, 6, "100% F 1s", "DFT's"]], "BEB_cross_section_Å²": {"15 eV": 0.35, "20 eV": 2.15, "30 eV": 5.82, "50 eV": 9.44, "70 eV": 10.7, "100 eV": 11.0, "200 eV": 9.49, "500 eV": 5.96, "1000 eV": 3.72}, "its_peak": {"eV": 94, "Å²": 11.0}, "BEB_rate_coefficient_for_Maxwellian_electrons_m³_per_s": {"kT = 2 eV": 5.8e-17, "kT = 3 eV": 7.9e-16, "kT = 5 eV": 7.7e-15, "kT = 10 eV": 5.5e-14}, "agreement": "Its first level, at 12.35 eV, is 3% above ωB97M-V's vertical ionisation energy. Its peak is 13% above that on Hartree–Fock's levels, and its rate at kT = 3 eV is 21% above theirs."}, "in_ωB97M-V": {"dipole_moment_D": 2.55, "mean_polarisability_Å³": 7.06}, "atoms_in_ωB97X-D3(BJ)_Å": "Si 0.000 0.000 0.000; C 0.768 -0.190 -2.701; C 0.365 -1.027 -1.477; H -0.028 0.503 -2.983; H 0.974 -0.831 -3.560; H 1.666 0.399 -2.499; H -0.522 -1.631 -1.695; H 1.159 -1.733 -1.211; F -1.160 1.043 -0.288; F -0.455 -0.879 1.238; F 1.266 0.838 0.459", "run_times": ["ωB97X-D3(BJ) relaxations of a neutral species, with its vibrations, and its single points in four functionals and with spin–orbit coupling, and its ions at that structure, its Hartree–Fock orbitals and its dipole in small fields, in PySCF (11 atoms): 724 s on 4 vCPUs (AMD EPYC).", "ωB97X-D3(BJ) single points of a neutral and its cation, with the neutral's Hartree–Fock orbitals and G0W0 levels, in PySCF (11 atoms): 78 s on 4 vCPUs (AMD EPYC)."]}